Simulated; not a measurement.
{"what": "Decomposition of Al(N(CH3)2)2(hfac) in the gas", "formula": "AlC9H13N2O2F6", "abbreviations": {"hfac": "hexafluoroacetylacetonate, C5HO2F6"}, "about": "The first step by which one uncharged molecule falls into two, in the gas, which competes with atomic layer deposition. Routes of several steps, chains of radicals, reactions between molecules and those on surfaces weren't searched, and any of them can be far faster. The molecule is a precursor, a co-reactant or a possible by-product of a cycle that deposits a conductor, and may never have been made. Formulas show which atoms are joined, and no multiple bonds.", "method": {"program": "The DFT code, in Gaussian basis sets, with all electrons and scalar relativity (X2C), but for the values that are marked as in plane waves.", "search": "The learned potential OrbMol-v2 searched each species' shapes, conformers and spins. It also ranked the breaking of every bond outside a ring, and the usual eliminations, in which an atom or group moves through a ring of up to six to another that then leaves. It sought the saddles of up to six with low products. DFT followed the loss of each ligand from a metal, and what the potential found likeliest of the rest. Retro-ene steps, those that break two bonds of a ring, and most within one alkyl group weren't searched.", "structures": "The lowest few forms of each low spin, and the saddles, were relaxed in PBE0-D3(BJ), which also gave the harmonic vibrations. That used x2c-TZVPPall on C and H, and the energies' basis on other atoms.", "energies": "Single points on those structures, each with a search for lower electronic states, in x2c-TZVPPall (quadruple zeta from K on) with added diffuse functions, and with no counterpoise correction. Open shells are unrestricted, and so is a singlet where that lowers it. Each species has the spin that is lowest in ωB97M-V, which is the main method, and a saddle has the molecule's. ωB97M(2) is a double hybrid, which can fail badly for a partly filled d shell.", "CCSD(T)": "On restricted Hartree–Fock orbitals, in x2c-TZVPPall, plus MP2's change on going to x2c-QZVPPall with added diffuse functions. Hf to Hg instead have cc-pwCVTZ-PP and cc-pwCVQZ-PP, with core potentials. The valence is correlated, with any shells just under it. It isn't extrapolated to a complete basis.", "plane_waves": "Four functionals that are used on metals' surfaces are shown for comparison, and enter no rate. They are PAW single points on the same structures and spins, with 10 Å or more between periodic images, and cutoffs centred on 510 or 570 eV. RPBE has no dispersion, and optB88-vdW is close kin to rev-vdW-DF2, so their agreement shows little.", "thermal_terms": "An ideal gas of rigid rotors with unscaled harmonic vibrations, in one conformer. The entropy of modes under about 100 cm⁻¹ is damped by Grimme's formula. All the methods share these terms, and the spin–orbit shift.", "charges_and_bond_orders": "Intrinsic charges come from the DFT code's own form of intrinsic atomic orbitals, and bond orders are Wiberg–Mayer indices in similar orbitals.", "rates": "A channel with a saddle has transition-state theory's rate, with no tunnelling. One without is a rough ceiling, as no path was calculated: the equilibrium constant, times the rate at which its products would rejoin at every collision of hard spheres 5 Å across. That ceiling and kT/h cap every channel. A barrier to rejoining, a change of spin or the need to line up can make the real rate lower by powers of ten. Each is then slowed to 100 Pa of N2 by Lindemann and Hinshelwood's formula, with strong collisions and harmonic states. They're forward rates alone, and an error of 10 kJ/mol changes one 8-fold at 300 °C. The shared entropies' error can be tenfold too, and isn't in the spread."}, "check_against_measurements": "On 36 measured main-group bond enthalpies (nearly all to H, halogens or alkyls, and none of them to Ga or In), ωB97M-V is off by a mean of 10 kJ/mol (3.1%), and passes the marks that were set beforehand. A check on 9 measured activation energies (of β-hydride elimination from alkyls of B, Al and Ga, and of the decay of SiH4, Si2H6 and GeH4) missed its marks, as only 5 gave a saddle in PBE0. With ωB97M-V added for such saddles, 9 of the same cases give one, and ωB97M-V is off by a mean of 10 kJ/mol (6.3%), and most on Si2H6, whose saddle lies under its products. Its changes between like molecules are 83% off, and too few are clear for a verdict. Those had too few cases like this molecule's fastest channel to check it. Against 5 measured rates of silanes' and aluminium alkyls' eliminations at high pressure, the rates were off by a mean factor of 18.1 in ωB97M-V, 19.8 in PBE0-D3(BJ) and 86.0 in r²SCAN-D4. As free-energy barriers, in ωB97M-V, 8 differences between them of over 0.2 eV (0.68 on average) were 29% off, and 100% had the right sign. So ωB97M-V missed our pass mark (tenfold, with differences under 50% off and 85% right in sign). No transition metal's rate was checked, nor the slowing at low pressure.", "searched": {"starts_of_the_molecule": 36, "channels_ranked_by_the_learned_potential": 17, "saddles_sought": 3, "saddles_that_it_found": 3}, "channels": [{"reaction": "Al(N(CH3)2)2(hfac) → Al(N(CH3)2)(hfac) + N(CH3)2", "how": "a ligand leaves the metal", "products_less_the_molecule": {"enthalpy_at_298_K_kJ_per_mol": {"ωB97M-V": 288.8, "PBE0-D3(BJ)": 275.0, "r²SCAN-D4": 271.0, "ωB97M(2)": 297.7, "CCSD(T)": 288.9}, "agreement": "They agree on its sign, and span 27 kJ/mol, or 9% of ωB97M-V's.", "the_same_in_plane_waves": {"rev-vdW-DF2": 286.0, "r²SCAN+rVV10": 271.8, "optB88-vdW": 287.8, "RPBE": 240.6}, "PBE0-D3(BJ)_entropy_at_298_K_and_1_bar_J_per_mol_K": 184}, "ceiling_on_the_forward_rate_at_300_°C": {"log10_per_s_in_100_Pa_of_N2": {"ωB97M-V": -6.8, "PBE0-D3(BJ)": -5.5, "r²SCAN-D4": -5.2, "ωB97M(2)": -7.6, "CCSD(T)": -6.8}, "in_ωB97M-V": {"at_high_pressure": {"log10_per_s": -6.8, "Arrhenius_energy_kJ_per_mol": 288, "log10_of_the_prefactor_per_s": 19.5}, "log10_of_the_share_of_10_Pa_of_this_reactant_that_this_step_alone_would_split_at_equilibrium": -6.3}}}, {"reaction": "Al(N(CH3)2)2(hfac) → AlH(N(CH3)2)(hfac) + CH3NCH2", "how": "H moves from C to Al through a ring of 4 atoms, and the bond between that Al and N breaks", "products_less_the_molecule": {"enthalpy_at_298_K_kJ_per_mol": {"ωB97M-V": 167.6, "PBE0-D3(BJ)": 175.6, "r²SCAN-D4": 171.7, "ωB97M(2)": 165.7, "CCSD(T)": 164.4}, "agreement": "They agree on its sign, and span 11 kJ/mol, or 7% of ωB97M-V's.", "the_same_in_plane_waves": {"rev-vdW-DF2": 154.3, "r²SCAN+rVV10": 173.5, "optB88-vdW": 155.5, "RPBE": 120.2}, "PBE0-D3(BJ)_entropy_at_298_K_and_1_bar_J_per_mol_K": 174}, "saddle": {"notes": "It's the lowest of 32 tries with the learned potential, refined in PBE0-D3(BJ). Only the potential's own saddle, which lies close by, was followed downhill to both sides.", "over_the_molecule": {"enthalpy_at_298_K_kJ_per_mol": {"ωB97M-V": 218.6, "PBE0-D3(BJ)": 217.1, "r²SCAN-D4": 208.5, "ωB97M(2)": 221.8, "CCSD(T)": 221.3}, "agreement": "They agree on its sign, and span 13 kJ/mol, or 6% of ωB97M-V's.", "the_same_in_plane_waves": {"rev-vdW-DF2": 202.8, "r²SCAN+rVV10": 208.6, "optB88-vdW": 203.9, "RPBE": 209.6}, "PBE0-D3(BJ)_entropy_at_298_K_and_1_bar_J_per_mol_K": -10}, "in_PBE0-D3(BJ)": {"imaginary_wavenumber_cm⁻¹": 436, "breaking": [{"bond": "C–H", "length_Å": 1.739, "PBE0_order": 0.26}, {"bond": "Al–N", "length_Å": 2.052, "PBE0_order": 0.37}], "forming": [{"bond": "Al–H", "length_Å": 1.712, "PBE0_order": 0.47}], "atoms_Å": "Al 0.000 0.000 0.000; C 0.079 -2.851 0.254; H 0.694 -2.579 1.112; H -0.778 -3.431 0.629; H 0.672 -3.531 -0.376; N -0.345 -1.685 -0.478; C -1.136 -2.038 -1.626; H -2.058 -2.575 -1.353; H -0.576 -2.697 -2.305; H -1.422 -1.151 -2.193; C -1.448 1.662 0.559; H -0.330 0.732 1.512; H -0.681 2.404 0.352; H -2.083 1.878 1.421; N -1.817 0.861 -0.412; C -2.996 0.069 -0.116; H -3.770 0.679 0.360; H -2.761 -0.771 0.550; H -3.403 -0.343 -1.038; O 1.759 -0.368 0.748; C 2.873 0.020 0.352; C 3.112 0.877 -0.727; H 4.117 1.150 -0.999; C 2.034 1.392 -1.416; O 0.811 1.164 -1.200; C 2.269 2.373 -2.571; F 1.740 1.894 -3.693; F 1.686 3.540 -2.298; F 3.564 2.598 -2.785; C 4.058 -0.503 1.180; F 4.005 -1.827 1.274; F 5.231 -0.170 0.641; F 4.007 0.008 2.409"}}, "forward_rate_at_300_°C": {"log10_per_s_in_100_Pa_of_N2": {"ωB97M-V": -7.3, "PBE0-D3(BJ)": -7.1, "r²SCAN-D4": -6.3, "ωB97M(2)": -7.6, "CCSD(T)": -7.5}, "in_ωB97M-V": {"at_high_pressure": {"log10_per_s": -7.3, "Arrhenius_energy_kJ_per_mol": 225, "log10_of_the_prefactor_per_s": 13.3}, "log10_of_the_share_of_10_Pa_of_this_reactant_that_this_step_alone_would_split_at_equilibrium": -1.0}}}, {"reaction": "Al(N(CH3)2)2(hfac) → Al(CH3NCH2)(hfac) + HN(CH3)2", "how": "H moves from C to N through a ring of 5 atoms, and the bond between that N and Al breaks", "products_less_the_molecule": {"enthalpy_at_298_K_kJ_per_mol": {"ωB97M-V": 296.7, "PBE0-D3(BJ)": 290.5, "r²SCAN-D4": 287.7, "ωB97M(2)": 298.0, "CCSD(T)": 298.5}, "agreement": "They agree on its sign, and span 11 kJ/mol, or 4% of ωB97M-V's.", "the_same_in_plane_waves": {"rev-vdW-DF2": 274.0, "r²SCAN+rVV10": 289.3, "optB88-vdW": 283.2, "RPBE": 231.2}, "PBE0-D3(BJ)_entropy_at_298_K_and_1_bar_J_per_mol_K": 171}, "saddle": {"notes": "It's the lowest of 24 tries with the learned potential, refined in PBE0-D3(BJ). Only the potential's own saddle, which lies close by, was followed downhill to both sides. In ωB97M-V's enthalpy it lies below the separate products.", "over_the_molecule": {"enthalpy_at_298_K_kJ_per_mol": {"ωB97M-V": 231.6, "PBE0-D3(BJ)": 215.3, "r²SCAN-D4": 208.1, "ωB97M(2)": 233.9, "CCSD(T)": 234.4}, "agreement": "They agree on its sign, and span 26 kJ/mol, or 11% of ωB97M-V's.", "the_same_in_plane_waves": {"rev-vdW-DF2": 200.5, "r²SCAN+rVV10": 208.1, "optB88-vdW": 207.6, "RPBE": 201.4}, "PBE0-D3(BJ)_entropy_at_298_K_and_1_bar_J_per_mol_K": -7}, "in_PBE0-D3(BJ)": {"imaginary_wavenumber_cm⁻¹": 1141, "breaking": [{"bond": "C–H", "length_Å": 1.65, "PBE0_order": 0.28}, {"bond": "Al–N", "length_Å": 1.912, "PBE0_order": 0.47}], "forming": [{"bond": "N–H", "length_Å": 1.205, "PBE0_order": 0.51}], "atoms_Å": "Al 0.000 0.000 0.000; C -1.551 -0.755 -1.282; H -1.873 0.256 -0.018; H -1.547 -0.474 -2.343; H -2.466 -1.336 -1.083; N -0.341 -1.471 -0.846; C -0.149 -2.838 -1.195; H -0.047 -2.973 -2.282; H -1.000 -3.460 -0.877; H 0.752 -3.236 -0.722; C -1.665 2.129 1.133; H -1.459 2.604 0.172; H -2.700 2.351 1.410; H -1.007 2.574 1.885; N -1.457 0.696 1.024; C -1.896 -0.053 2.190; H -2.935 0.185 2.437; H -1.275 0.169 3.064; H -1.827 -1.122 1.983; O 0.800 1.417 -0.857; C 2.045 1.643 -0.873; C 2.992 1.077 -0.032; H 4.030 1.343 -0.131; C 2.583 0.225 0.988; O 1.403 -0.163 1.205; C 3.606 -0.304 1.998; F 3.275 0.093 3.226; F 3.622 -1.634 1.979; F 4.837 0.132 1.739; C 2.471 2.664 -1.930; F 1.837 3.819 -1.727; F 3.782 2.900 -1.897; F 2.158 2.224 -3.145"}}, "forward_rate_at_300_°C": {"log10_per_s_in_100_Pa_of_N2": {"ωB97M-V": -8.3, "PBE0-D3(BJ)": -7.5, "r²SCAN-D4": -7.3, "ωB97M(2)": -8.5, "CCSD(T)": -8.6}, "in_ωB97M-V": {"at_high_pressure": {"log10_per_s": -8.3, "Arrhenius_energy_kJ_per_mol": 237, "log10_of_the_prefactor_per_s": 13.3}, "log10_of_the_share_of_10_Pa_of_this_reactant_that_this_step_alone_would_split_at_equilibrium": -6.9}}}, {"reaction": "Al(N(CH3)2)2(hfac) → Al(N(CH3)2)2 + hfac", "how": "a ligand leaves the metal", "products_less_the_molecule": {"enthalpy_at_298_K_kJ_per_mol": {"ωB97M-V": 578.8, "PBE0-D3(BJ)": 554.8, "r²SCAN-D4": 559.3, "ωB97M(2)": 567.6, "CCSD(T)": 566.2}, "agreement": "They agree on its sign, and span 24 kJ/mol, or 4% of ωB97M-V's.", "the_same_in_plane_waves": {"rev-vdW-DF2": 550.3, "r²SCAN+rVV10": 563.0, "optB88-vdW": 555.2, "RPBE": 486.9}, "PBE0-D3(BJ)_entropy_at_298_K_and_1_bar_J_per_mol_K": 224}, "ceiling_on_the_forward_rate_at_300_°C": {"log10_per_s_in_100_Pa_of_N2": {"ωB97M-V": -31.1, "PBE0-D3(BJ)": -29.0, "r²SCAN-D4": -29.4, "ωB97M(2)": -30.1, "CCSD(T)": -30.0}, "in_ωB97M-V": {"at_high_pressure": {"log10_per_s": -31.1, "Arrhenius_energy_kJ_per_mol": 581, "log10_of_the_prefactor_per_s": 21.8}, "log10_of_the_share_of_10_Pa_of_this_reactant_that_this_step_alone_would_split_at_equilibrium": -18.4}}}], "these_channels_together": {"conditions": "10 Pa of the vapour in 100 Pa of N2. In ωB97M-V at 300 °C the fastest is Al(N(CH3)2)2(hfac) → Al(N(CH3)2)(hfac) + N(CH3)2, which has only a ceiling. It's for single molecules, with no oligomer counted.", "fastest_of_them_at_300_°C": {"ωB97M-V": "Al(N(CH3)2)2(hfac) → Al(N(CH3)2)(hfac) + N(CH3)2", "PBE0-D3(BJ)": "Al(N(CH3)2)2(hfac) → Al(N(CH3)2)(hfac) + N(CH3)2", "r²SCAN-D4": "Al(N(CH3)2)2(hfac) → Al(N(CH3)2)(hfac) + N(CH3)2", "ωB97M(2)": "Al(N(CH3)2)2(hfac) → AlH(N(CH3)2)(hfac) + CH3NCH2", "CCSD(T)": "Al(N(CH3)2)2(hfac) → Al(N(CH3)2)(hfac) + N(CH3)2"}, "log10_of_the_ceiling_on_the_forward_rate_per_s": {"100 °C": {"ωB97M-V": -18.2, "PBE0-D3(BJ)": -18.0, "r²SCAN-D4": -16.8, "ωB97M(2)": -18.6, "CCSD(T)": -18.6}, "200 °C": {"ωB97M-V": -11.5, "PBE0-D3(BJ)": -10.7, "r²SCAN-D4": -10.1, "ωB97M(2)": -11.9, "CCSD(T)": -11.8}, "300 °C": {"ωB97M-V": -6.7, "PBE0-D3(BJ)": -5.5, "r²SCAN-D4": -5.1, "ωB97M(2)": -7.3, "CCSD(T)": -6.7}, "400 °C": {"ωB97M-V": -2.9, "PBE0-D3(BJ)": -1.8, "r²SCAN-D4": -1.5, "ωB97M(2)": -3.5, "CCSD(T)": -2.9}}, "spread_across_methods_in_powers_of_ten": {"100 °C": 1.9, "200 °C": 1.8, "300 °C": 2.1, "400 °C": 2.0}, "°C_at_which_the_ceiling_on_the_forward_rate_reaches_0.01_per_s": {"ωB97M-V": 425, "PBE0-D3(BJ)": 395, "r²SCAN-D4": 385, "ωB97M(2)": 450, "CCSD(T)": 430}, "°C_at_which_Al(N(CH3)2)2(hfac) → Al(N(CH3)2)(hfac) + N(CH3)2_alone_would_split_1%_of_10_Pa_of_its_reactant_at_equilibrium": {"ωB97M-V": 575, "PBE0-D3(BJ)": 535, "r²SCAN-D4": 520, "ωB97M(2)": 600, "CCSD(T)": 575}}, "species": [{"species": "Al(N(CH3)2)2(hfac)", "spin_in_ωB97M-V": "singlet", "in_PBE0-D3(BJ)": {"ligands": [{"ligand": "N(CH3)2", "count": 2, "distances_Å": {"Al–N": [1.776]}, "summed_bond_order": 0.8, "intrinsic_charge_e": -0.42}, {"ligand": "hfac", "count": 1, "distances_Å": {"Al–O": [1.856, 1.856]}, "summed_bond_order": 0.88, "intrinsic_charge_e": -0.44}], "centre's_charge_e": {"intrinsic": 1.28, "Bader": 2.51}, "dipole_moment_D": 1.03, "highest_filled_level_eV": -5.92, "orbital_gap_eV": 2.52, "zero_point_energy_kJ_per_mol": 611.7, "entropy_at_298_K_J_per_mol_K": 650, "atoms_Å": "Al 0.000 0.000 0.000; C -1.894 -1.613 -1.340; H -2.519 -0.773 -1.027; H -1.949 -1.675 -2.437; H -2.349 -2.533 -0.943; N -0.539 -1.446 -0.880; C 0.312 -2.528 -1.297; H 0.361 -2.614 -2.393; H -0.044 -3.495 -0.915; H 1.332 -2.396 -0.929; C -1.027 2.297 1.355; H -0.206 2.770 0.812; H -1.944 2.844 1.091; H -0.854 2.460 2.430; N -1.131 0.899 1.032; C -2.222 0.263 1.725; H -3.191 0.712 1.462; H -2.116 0.345 2.817; H -2.273 -0.801 1.481; O 0.855 1.252 -1.071; C 2.079 1.544 -1.090; C 3.071 0.997 -0.287; H 4.091 1.327 -0.383; C 2.735 0.021 0.643; O 1.588 -0.454 0.847; C 3.823 -0.585 1.539; F 3.519 -0.391 2.819; F 3.909 -1.895 1.320; F 5.019 -0.045 1.307; C 2.441 2.619 -2.122; F 1.785 3.745 -1.849; F 3.745 2.888 -2.128; F 2.094 2.216 -3.341"}}, {"species": "Al(N(CH3)2)(hfac)", "spin_in_ωB97M-V": "doublet", "in_PBE0-D3(BJ)": {"ligands": [{"ligand": "N(CH3)2", "count": 1, "distances_Å": {"Al–N": [1.739]}, "summed_bond_order": 0.95, "intrinsic_charge_e": -0.33}, {"ligand": "hfac", "count": 1, "distances_Å": {"Al–O": [1.715, 1.715]}, "summed_bond_order": 1.36, "intrinsic_charge_e": -1.12}], "centre's_charge_e": {"intrinsic": 1.46, "Bader": 2.49}, "atoms_Å": "Al 0.000 0.000 0.000; C -1.985 1.544 -1.249; H -2.114 1.596 -2.337; H -1.286 2.330 -0.958; H -2.954 1.768 -0.788; N -1.502 0.242 -0.842; C -2.394 -0.838 -1.205; H -1.995 -1.802 -0.881; H -3.380 -0.711 -0.742; H -2.539 -0.884 -2.291; O 1.110 1.221 0.466; C 2.237 0.878 1.116; C 2.588 -0.416 1.451; H 3.521 -0.566 1.973; C 1.824 -1.531 1.161; O 0.643 -1.503 0.517; C 2.241 -2.916 1.542; F 1.337 -3.499 2.345; F 3.414 -2.926 2.179; F 2.357 -3.708 0.464; C 3.094 2.059 1.449; F 3.462 2.727 0.344; F 4.207 1.701 2.093; F 2.441 2.938 2.225"}}, {"species": "N(CH3)2", "spin_in_ωB97M-V": "doublet", "in_PBE0-D3(BJ)": {"bond_lengths_Å": {"C–H": [1.09, 1.1], "C–N": [1.43]}, "atoms_Å": "C 0.000 0.000 0.000; H 0.303 0.885 -0.580; H 0.842 -0.690 0.051; H -0.813 -0.475 -0.570; N -0.434 0.366 1.310; C -1.540 1.269 1.267; H -2.394 0.826 0.733; H -1.858 1.538 2.274; H -1.280 2.189 0.720"}}, {"species": "Al(N(CH3)2)2", "spin_in_ωB97M-V": "doublet", "in_PBE0-D3(BJ)": {"ligands": [{"ligand": "N(CH3)2", "count": 2, "distances_Å": {"Al–N": [1.789]}, "summed_bond_order": 0.92, "intrinsic_charge_e": -0.38}], "centre's_charge_e": {"intrinsic": 0.76, "Bader": 1.62}, "atoms_Å": "Al 0.000 0.000 0.000; C -2.225 0.839 1.603; H -3.264 0.517 1.436; H -2.061 1.750 1.024; H -2.136 1.103 2.666; N -1.280 -0.186 1.235; C -1.411 -1.365 2.055; H -0.659 -2.112 1.786; H -1.284 -1.135 3.123; H -2.399 -1.833 1.939; C 0.889 1.719 -2.081; H 1.839 1.313 -1.725; H 0.797 1.467 -3.147; H 0.951 2.814 -2.011; N -0.213 1.198 -1.311; C -1.487 1.675 -1.792; H -1.624 1.444 -2.858; H -1.582 2.765 -1.682; H -2.311 1.211 -1.247"}}, {"species": "hfac", "spin_in_ωB97M-V": "doublet", "in_PBE0-D3(BJ)": {"bond_lengths_Å": {"C–O": [1.21], "C–C": [1.45, 1.55], "C–H": [1.08], "C–F": [1.32, 1.33, 1.34]}, "atoms_Å": "O 0.000 0.000 0.000; C 0.477 -0.516 -0.986; C -0.218 -1.626 -1.615; H -1.144 -1.882 -1.111; C 0.162 -2.397 -2.779; O 1.160 -2.242 -3.441; C -0.850 -3.508 -3.155; F -0.460 -4.177 -4.219; F -0.988 -4.362 -2.133; F -2.050 -2.968 -3.398; C 1.816 0.031 -1.541; F 2.754 -0.915 -1.517; F 2.228 1.045 -0.800; F 1.662 0.462 -2.792"}}, {"species": "AlH(N(CH3)2)(hfac)", "spin_in_ωB97M-V": "singlet", "in_PBE0-D3(BJ)": {"ligands": [{"ligand": "N(CH3)2", "count": 1, "distances_Å": {"Al–N": [1.777]}, "summed_bond_order": 0.8, "intrinsic_charge_e": -0.41}, {"ligand": "H", "count": 1, "distances_Å": {"Al–H": [1.571]}, "summed_bond_order": 0.9, "intrinsic_charge_e": -0.25}, {"ligand": "hfac", "count": 1, "distances_Å": {"Al–O": [1.858, 1.858]}, "summed_bond_order": 0.9, "intrinsic_charge_e": -0.46}], "centre's_charge_e": {"intrinsic": 1.11, "Bader": 2.44}, "atoms_Å": "Al 0.000 0.000 0.000; C 2.322 1.435 0.775; H 2.273 0.698 1.582; H 2.302 2.429 1.244; H 3.304 1.323 0.294; N 1.243 1.260 -0.160; C 1.281 2.217 -1.234; H 1.211 3.250 -0.865; H 0.450 2.056 -1.925; H 2.213 2.144 -1.813; H -1.155 -0.139 -1.055; O -0.658 0.043 1.737; C -0.287 -0.667 2.708; C 0.570 -1.759 2.649; H 0.820 -2.301 3.544; C 1.072 -2.167 1.419; O 0.851 -1.623 0.306; C 1.991 -3.392 1.340; F 1.484 -4.290 0.501; F 2.151 -3.973 2.528; F 3.189 -3.026 0.890; C -0.875 -0.231 4.055; F -0.498 -1.037 5.047; F -0.468 1.003 4.345; F -2.202 -0.234 3.997"}}, {"species": "CH3NCH2", "spin_in_ωB97M-V": "singlet", "in_PBE0-D3(BJ)": {"bond_lengths_Å": {"C–H": [1.09, 1.1], "C–N": [1.26, 1.44]}, "atoms_Å": "C 0.000 0.000 0.000; H 0.490 0.944 -0.275; H -1.029 0.052 0.350; N 0.572 -1.117 -0.072; C 1.933 -1.149 -0.540; H 2.561 -1.608 0.227; H 1.991 -1.792 -1.421; H 2.336 -0.158 -0.790"}}, {"species": "Al(CH3NCH2)(hfac)", "spin_in_ωB97M-V": "singlet", "in_PBE0-D3(BJ)": {"ligands": [{"ligand": "CH3NCH2", "count": 1, "distances_Å": {"Al–C": [1.893], "Al–N": [1.727]}, "summed_bond_order": 1.61, "intrinsic_charge_e": -0.8}, {"ligand": "hfac", "count": 1, "distances_Å": {"Al–O": [1.826, 1.826]}, "summed_bond_order": 0.96, "intrinsic_charge_e": -0.44}], "centre's_charge_e": {"intrinsic": 1.23, "Bader": 2.44}, "atoms_Å": "Al 0.000 0.000 0.000; C 1.347 -1.318 -0.185; H 1.598 -1.798 -1.137; H 2.168 -1.448 0.529; N -0.007 -1.690 0.356; C -0.284 -3.033 0.732; H -0.170 -3.727 -0.113; H -1.310 -3.122 1.100; H 0.389 -3.382 1.528; O -0.248 1.317 1.241; C -1.138 2.216 1.218; C -2.003 2.483 0.166; H -2.727 3.276 0.248; C -1.901 1.748 -1.007; O -1.094 0.799 -1.225; C -2.813 2.067 -2.197; F -2.078 2.379 -3.260; F -3.556 1.005 -2.492; F -3.627 3.088 -1.935; C -1.202 3.054 2.499; F -1.488 2.273 3.535; F -2.131 4.005 2.421; F -0.026 3.635 2.719"}}, {"species": "HN(CH3)2", "spin_in_ωB97M-V": "singlet", "in_PBE0-D3(BJ)": {"bond_lengths_Å": {"C–H": [1.09, 1.1], "C–N": [1.45], "N–H": [1.01]}, "atoms_Å": "C 0.000 0.000 0.000; H -0.868 -0.658 0.091; H -0.229 0.743 -0.765; H 0.844 -0.614 -0.354; N 0.241 0.653 1.266; H 0.952 1.363 1.157; C 0.626 -0.271 2.308; H 1.496 -0.897 2.051; H -0.209 -0.944 2.522; H 0.853 0.274 3.225"}}], "relaxed_again_in_plane_waves": {"method": "From the same search, relaxed in rev-vdW-DF2 with the spin held, and with vibrations by finite differences. Its entropy is harmonic, at 1 bar, with softer modes raised to 50 cm⁻¹.", "species": [{"species": "Al(N(CH3)2)2(hfac)", "in_rev-vdW-DF2": {"spin": "singlet", "entropy_at_298_K_J_per_mol_K": 676, "wavenumbers_cm⁻¹_(imaginary_as_negative)": "14 20 21 31 38 47 73 91 100 111 136 154 175 181 213 216 229 240 245 247 265 270 276 294 307 318 353 385 394 396 488 506 515 519 566 595 632 654 674 694 719 738 792 820 933 982 983 1056 1057 1076 1077 1082 1090 1092 1114 1121 1124 1124 1146 1158 1165 1210 1253 1261 1302 1396 1400 1418 1419 1420 1425 1427 1437 1437 1452 1452 1471 1472 1526 1531 2854 2854 2859 2862 2878 2878 2889 2889 2990 2991 3000 3006 3166"}}]}, "run_times": ["search over shapes, conformers and spins, with the learned potential OrbMol-v2, 2 runs (25 to 33 atoms): 123 to 353 s each on 16 vCPUs (AMD EPYC, Intel Xeon).", "rev-vdW-DF2 relaxations and vibrations in plane waves, in the DFT code (33 atoms): 2,233 s on 16 vCPUs (AMD EPYC).", "single points in four functionals in plane waves, in the DFT code, 7 runs (23 to 33 atoms): 133 to 398 s each on 16 vCPUs (AMD EPYC).", "PBE0-D3(BJ) relaxations and vibrations, in the DFT code, 4 runs (23 to 33 atoms): 318 to 447 s each on 16 vCPUs (AMD EPYC).", "single points in four functionals, with PBE0's charges and bond orders, in the DFT code, 6 runs (23 to 33 atoms): 160 to 290 s each on 16 vCPUs (AMD EPYC).", "survey of the ways to fall apart, with the learned potential OrbMol-v2 (33 atoms): 215 s on 16 vCPUs (AMD EPYC).", "CCSD(T) in a triple-zeta basis, and MP2 in a quadruple-zeta one, in the DFT code, 3 runs (14 to 33 atoms): 53 to 432 s each on one H200.", "search over shapes, conformers and spins, with the learned potential OrbMol-v2, 7 runs (8 to 24 atoms): 13 to 210 s each on 4 vCPUs (AMD EPYC, Intel Xeon).", "PBE0-D3(BJ) relaxations and vibrations, in the DFT code, 3 runs (8 to 10 atoms): 13 to 37 s each on 4 vCPUs (AMD EPYC).", "single points in four functionals, with PBE0's charges and bond orders, in the DFT code, 3 runs (8 to 10 atoms): 17 to 22 s each on 4 vCPUs (AMD EPYC).", "CCSD(T) in a triple-zeta basis, and MP2 in a quadruple-zeta one, in the DFT code, 3 runs (8 to 10 atoms): 8 to 25 s each on 8 vCPUs (AMD EPYC).", "single points in four functionals in plane waves, in the DFT code, 5 runs (8 to 19 atoms): 61 to 266 s each on 8 vCPUs (AMD EPYC).", "PBE0-D3(BJ) relaxations and vibrations, in the DFT code, 2 runs (14 to 19 atoms): 130 to 176 s each on 8 vCPUs (AMD EPYC).", "single points in four functionals, with PBE0's charges and bond orders, in the DFT code, 2 runs (14 to 19 atoms): 67 to 72 s each on 8 vCPUs (AMD EPYC).", "CCSD(T) in a triple-zeta basis, and MP2 in a quadruple-zeta one, in the DFT code (19 atoms): 1,501 s on 16 vCPUs (AMD EPYC).", "search for a saddle point, with the learned potential OrbMol-v2, 3 runs (33 atoms): 499 to 1,055 s each on 16 vCPUs (AMD EPYC, Intel Xeon).", "CCSD(T) in a triple-zeta basis, and MP2 in a quadruple-zeta one, in the DFT code, 4 runs (23 to 33 atoms): 45 to 161 s each on one H100.", "PBE0-D3(BJ) saddle search and vibrations, in the DFT code, 2 runs (33 atoms): 385 to 461 s each on 16 vCPUs (AMD EPYC)."]}